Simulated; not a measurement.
{"formula": "Cs2SnS14", "space_group": "P2_1/c", "property": "spin–orbit splittings at the band edges", "method": {"name": "r²SCAN with spin–orbit coupling", "program": "dft", "known_error": "In our tests on 11 semiconductors with no atom heavier than tellurium, r²SCAN's split-off energies were typically 5% under the measured ones (in Carrier and Wei, arXiv:cond-mat/0403409), while its gaps are usually too narrow, and its spin splittings have had only one test against measurement (Sakano et al., arXiv:1205.3005)."}, "notes": ["The bands, and so the gap, were made self-consistent with spin–orbit coupling, with no atom moved.", "The crystal has an inversion, which with time reversal keeps every level twofold, so no band's spins are split.", "Coordinates of k are in the reciprocal axes of the conventional cell.", "The remaining notes are on the crystal's structure and ground state.", "The gap in r²SCAN+rVV10 is typically 20 to 30% too narrow, by our tests."], "structure": {"cell": {"a": 6.951, "b": 18.612, "c": 15.176, "beta": 107.34}, "sites": [["Cs", "4e", 0.0581, 0.1995, 0.4771], ["Cs", "4e", 0.2942, 0.5477, 0.6657], ["Sn", "4e", 0.3713, 0.675, 0.3294], ["S", "4e", 0.0042, 0.2189, 0.2273], ["S", "4e", 0.0107, 0.6713, 0.7609], ["S", "4e", 0.0363, 0.5242, 0.1936], ["S", "4e", 0.2061, 0.5492, 0.3242], ["S", "4e", 0.2131, 0.0384, 0.6357], ["S", "4e", 0.2593, 0.6425, 0.8693], ["S", "4e", 0.2562, 0.135, 0.0984], ["S", "4e", 0.2707, 0.0867, 0.9783], ["S", "4e", 0.3136, 0.6725, 0.4915], ["S", "4e", 0.3132, 0.5301, 0.0517], ["S", "4e", 0.3987, 0.1667, 0.9191], ["S", "4e", 0.4379, 0.6826, 0.1704], ["S", "4e", 0.4504, 0.0893, 0.3645], ["S", "4e", 0.4897, 0.6926, 0.8354]], "relaxed_in": "r²SCAN+rVV10", "starting_structure": "a calculated one from the Materials Project"}, "values": {"r²SCAN_gap_without_the_coupling_eV": 1.79, "r²SCAN_gap_with_the_coupling_eV": 1.79, "valence_top_at": "near k = (0.12, 0, 0.04)", "conduction_bottom_at": "Γ", "valence_spin_splitting_meV": 0, "valence_spin_splitting_coefficient_α_eV_Å": 0, "conduction_spin_splitting_meV": 0, "conduction_spin_splitting_coefficient_α_eV_Å": 0}, "measured": ["Measured: band gap 2.44 eV."], "ground_state": {"method": "r²SCAN+rVV10", "program": "dft", "energy_above_hull_meV_per_atom": 0, "magnetic_order": "none"}, "notes_on_the_results": {"notes": ["Without the coupling, neither edge is a threefold level that lies clear of the other bands, so no split-off energy is given."]}, "run_times": {"this_property": ["r²SCAN single point, 2 runs (68 atoms): 13 s (6 k-points) and 40 s (24 k-points) on 16 vCPUs (Intel Xeon).", "r²SCAN single point with band energies, 2 runs (68 atoms, 6 k-points): 25 s (bands at 6 k-points) and 73 s (bands at 33 k-points) on 16 vCPUs (Intel Xeon).", "r²SCAN+SOC single point with band energies (68 atoms, 6 k-points, with a search for the band edges over many further k-points): 1.8 min on 16 vCPUs (Intel Xeon).", "Together these used 70 vCPU-minutes."]}}